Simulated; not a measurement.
{"formula": "Gd2UN4", "space_group": "Pbam", "property": "magnetic ordering temperature, exchange couplings and magnons", "method": {"name": "r²SCAN fit to collinear orders' energies, with a classical Monte Carlo", "program": "The DFT code and UppASD 6.0.2", "known_error": "Our tests had too few crystals with such spins to give its error."}, "notes": ["The couplings are from the energies of collinear orders, with the relaxed crystal held. 24 runs were made, in cells of up to 28 atoms. The k-meshes have 24 to 48 points.", "The magnons are from linear spin-wave theory without anisotropy.", "The Curie–Weiss temperature is much rougher than an ordering temperature, and can have the wrong sign where couplings compete.", "A coupling's neighbours are the number of such pairs that an atom of its first site has, on average.", "With the same couplings, quantum spins S would have mean-field and Curie–Weiss temperatures (S + 1)/S times as large as these classical ones.", "The model leaves out the spins' dipolar energy, which matters where they order at a few kelvin.", "The values leave out spin–orbit coupling.", "The remaining notes are on the crystal's structure and ground state.", "In our tests against measurement, r²SCAN bound U₂N₃ too strongly, by 0.12 to 0.15 eV per atom, though it had UN's formation energy right.", "The gap in r²SCAN is typically 20 to 30% too narrow, by our tests.", "With spin–orbit coupling a gap in r²SCAN is usually too narrow, so it needn't be nearer the real one than the gap without.", "r²SCAN can choose the wrong magnetic order, or give one to a crystal that really has none."], "caution": "Some of these results are doubtful; see the notes after them.", "structure": {"cell": {"a": 5.856, "b": 9.808, "c": 3.552}, "sites": [["Gd", "4g", 0.0638, 0.3228, 0], ["U", "2b", 0, 0, 0.5], ["N", "4g", 0.2297, 0.0439, 0], ["N", "4h", 0.1431, 0.808, 0.5]], "relaxed_in": "r²SCAN", "starting_structure": "a guess, made by putting other elements into another crystal's structure, and relaxing or resizing it with learned potentials"}, "values": {"neel_temperature_K": 12, "mean_field_temperature_K": 18, "curie_weiss_temperature_K": 12, "model_keeps_the_order": true, "magnon_bandwidth_meV": 2.5, "fastest_magnon_speed_km_per_s": 0.22, "slowest_magnon_speed_km_per_s": 0.14, "mean_spins_with_what_they_induce_μB": {"Gd": 7.0}, "chief_couplings": [{"pair": "Gd–Gd", "distance_Å": 3.26, "neighbours": 2, "spins": "parallel", "J_meV": 1.5}, {"pair": "Gd–Gd", "distance_Å": 3.55, "neighbours": 2, "spins": "parallel", "J_meV": 0.46}, {"pair": "Gd–Gd", "distance_Å": 3.55, "neighbours": 1, "spins": "opposed", "J_meV": -0.04}, {"pair": "Gd–Gd", "distance_Å": 4.82, "neighbours": 4, "spins": "parallel", "J_meV": -0.03}, {"pair": "Gd–Gd", "distance_Å": 5.02, "neighbours": 2, "spins": "opposed", "J_meV": -0.1}, {"pair": "Gd–Gd", "distance_Å": 5.37, "neighbours": 2, "spins": "opposed", "J_meV": -0.25}, {"pair": "Gd–Gd", "distance_Å": 5.86, "neighbours": 2, "spins": "parallel", "J_meV": 0.02}, {"pair": "Gd–Gd", "distance_Å": 6.13, "neighbours": 2, "spins": "opposed", "J_meV": -0.01}, {"pair": "Gd–Gd", "distance_Å": 6.18, "neighbours": 1, "spins": "opposed", "J_meV": -0.07}, {"pair": "Gd–Gd", "distance_Å": 6.38, "neighbours": 1, "spins": "opposed", "J_meV": -0.05}, {"pair": "Gd–Gd", "distance_Å": 6.44, "neighbours": 4, "spins": "opposed", "J_meV": -0.02}, {"pair": "Gd–Gd", "distance_Å": 6.85, "neighbours": 4, "spins": "parallel", "J_meV": 0.01}, {"pair": "Gd–Gd", "distance_Å": 7.08, "neighbours": 4, "spins": "opposed", "J_meV": 0.0}, {"pair": "Gd–Gd", "distance_Å": 7.13, "neighbours": 2, "spins": "opposed", "J_meV": 0.02}, {"pair": "Gd–Gd", "distance_Å": 7.3, "neighbours": 2, "spins": "opposed", "J_meV": 0.03}]}, "ground_state": {"method": "r²SCAN", "program": "dft", "energy_above_hull_meV_per_atom": 0, "magnetic_order": "antiferromagnetic"}, "notes_on_the_results": {"notes": ["They are fitted to E = −Σ J e·e over pairs of unit vectors, so a positive J favours parallel spins. There are 15 couplings, out to 7.3 Å, which take in those of longer bonds. The fit has no separate term for one bond within that reach, at 7.10 Å, so its coupling is either missing or taken in by others. The model lacks a coupling between spins two steps apart along a row of neighbours, at 7.1 Å, which no order in a merely doubled cell can show. The fit misses the energies by 0.00 meV per spin, where those energies span 4.6 meV per spin.", "All of one atom's couplings add up to: Gd +4.70 meV. In such a sum each counts as positive where it favours this order. In the model, parallel spins lie 0.85 meV per spin above this order, with the structure held.", "In the model this order is stable against every small turn, so no spiral, canting or other order lies lower. But the coupling that the model lacks, two steps along a row, can turn such an order into a spiral, and usually lowers the ordering temperature. So a spiral isn't ruled out for the crystal."]}, "run_times": {"this_property": ["r²SCAN single point, 17 runs (spin-polarised): from 25 s (14 atoms, 48 k-points) to 93 s (28 atoms, 24 k-points) on 4 vCPUs, summing to 16 min.", "r²SCAN single point, 7 runs (28 atoms, 24 k-points, spin-polarised): 16 to 30 s each on 16 vCPUs (Intel Xeon), summing to 2.4 min.", "UppASD, classical Heisenberg Monte Carlo temperature scan with the model's ground state and spin waves (4 spins and 70 couplings per cell, supercells of some thousands of spins): 14 s on 16 vCPUs (Intel Xeon).", "Together these used 1.8 vCPU-hours."]}}